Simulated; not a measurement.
{"formula": "LaMg2AuIn", "space_group": "I4mm", "property": "Mössbauer parameters", "of": {"nucleus": "197Au"}, "method": {"name": "r²SCAN", "program": "dft", "known_error": "Those of linear gold(I) were 11 to 38% too small, and those of square-planar gold(III) up to 1.9 mm/s off, most of all where the measured one is near zero."}, "notes": ["Spin–orbit coupling is left out, which can move the gradients at and beside Au and In. In our tests it moved some heavy elements' by next to nothing, and Bi's in Bi₂Se₃ by over half.", "The line was fitted to shifts from −1.47 to +2.45 mm/s, so one outside that range may be further off."], "values": {"sites": {"Au": {"isomer_shift_mm_per_s": null, "quadrupole_splitting_mm_per_s": -0.62, "Vzz_1e21_V_per_m2": -5.84, "asymmetry": 0, "Vzz_axis": "along c (towards a neighbouring In)"}}}, "structure": {"cell": {"a": 4.47, "c": 12.472}, "sites": [["La", "2a", 0, 0, 0], ["Mg", "4b", 0, 0.5, 0.2393], ["Au", "2a", 0, 0, 0.612], ["In", "2a", 0, 0, 0.3919]], "relaxed_in": "r²SCAN", "starting_structure": "a calculated one from the Open Quantum Materials Database"}, "ground_state": {"method": "r²SCAN", "program": "dft", "energy_above_hull_meV_per_atom": 49, "magnetic_order": "none"}, "notes_on_the_results": {"notes": ["The parameters are for atoms at rest. Velocities are for the γ ray of 77.3 keV. The splitting has the sign of eQVzz, for the ground level's tabulated quadrupole moment Q of +547 mb (Stone, IAEA, INDC(NDS)-0833, 2021).", "At Au the isomer shift comes out as +5.24 mm/s.", "At Au, a coarser mesh of k-points changes the quadrupole splitting by 0.03 mm/s.", "By Löwdin's projections in the DFT code, Au's d orbitals hold 9.73 electrons, and dxy + dx²−y² − (dxz + dyz)/2 − dz² is +0.01, with z along the axis of Vzz. These counts move charge from anions to cations, so they compare only between sites with like neighbours, and to about 0.03 electron. A positive imbalance makes Vzz more positive, but uneven p orbitals, which aren't counted, often outweigh it.", "The isomer shift is against a source in Pt, from the density at the nucleus by a straight line that is fitted to the measured shifts of 12 sites. It misses those by nearly a fifth of their range, so the shift isn't given as a value."]}, "run_times": {"this_property": ["r²SCAN single point with electric field gradients (5 atoms, 3,200 k-points): 66 s on 4 vCPUs (Intel Xeon).", "r²SCAN single point with electric field gradients on a coarser k-mesh as a check (5 atoms, 1,600 k-points): 52 s on 4 vCPUs (Intel Xeon).", "r²SCAN single point (5 atoms, 800 k-points): 17 s on 4 vCPUs (AMD EPYC).", "Together these used 9.0 vCPU-minutes."]}}